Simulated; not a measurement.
{"formula": "AgVO(AsO4)", "space_group": "C2/c", "property": "lattice thermal conductivity", "of": {"temperature_K": 300}, "method": {"name": "harmonic phonons by finite displacements in r²SCAN+U", "program": "Our DFT code for the forces and phonopy 4.13 for the interpolation, with our own scripts for the force constants and sums", "known_error": "In our tests of r²SCAN, 11 of 136 crystals with a measured structure had an imaginary mode, and in 7 crystals whose lowest mode was at 20i to 73i cm⁻¹, VASP's lay within 9 cm⁻¹ of it."}, "notes": ["The remaining notes are on the crystal's structure and ground state.", "r²SCAN+U can choose the wrong magnetic order, or give one to a crystal that really has none.", "A U can give moments to a compound with one d electron that really has none, as it does the metal SrVO₃, and VO₂, whose ions really pair."], "caution": "The crystal's structure or ground state is in some doubt; see the notes after the results.", "structure": {"cell": {"a": 6.691, "b": 8.902, "c": 7.015, "beta": 113.73}, "sites": [["Ag", "4e", 0, 0.3289, 0.25], ["V", "4a", 0, 0, 0], ["As", "4e", 0, 0.6864, 0.25], ["O", "4e", 0, 0.0547, 0.25], ["O", "8f", 0.1081, 0.2047, 0.6161], ["O", "8f", 0.1913, 0.4282, 0.9176]], "relaxed_in": "r²SCAN+U (U = 1 eV on V)", "starting_structure": "a calculated one from the Alexandria database"}, "values": {"conductivity_W_per_m_K": null}, "ground_state": {"method": "r²SCAN+U", "program": "our DFT code", "energy_above_hull_meV_per_atom": 14, "magnetic_order": "antiferromagnetic", "kind_of_order_is_decided_in_this_method": false}, "notes_on_the_results": {"notes": ["No conductivity was calculated, since the Boltzmann equation needs every phonon to be real.", "There are imaginary modes at 3 of the 6 wavevectors that were calculated. The lowest calculated mode is 344i cm⁻¹ at Γ. It has 59% of its kinetic energy on V and 39% on O, and moves the atoms mostly along c. O moves furthest. So the crystal, as calculated, would distort at 0 K.", "The remaining notes are on the crystal's structure and ground state.", "The crystal lies 14 meV per atom above another structure of this formula, one built by analogy with a form of NaVAsO₅, in space group P2_1/c.", "The magnetic order is undecided, since the lowest states are too close to rank with confidence."]}, "run_times": {"this_property": ["Our DFT code, r²SCAN+U single point, 123 runs (spin-polarised): from 33 s (32 atoms, 144 k-points) to 5.9 min (64 atoms, 72 k-points) on 16 vCPUs, summing to 3.8 h.", "Our DFT code, PBEsol+U single point, 2 runs (32 atoms, 24 k-points, spin-polarised): 18 to 24 s each on 4 vCPUs.", "Our DFT code, PBEsol+U single point, 2 runs (32 atoms, spin-polarised): 20 s (120 k-points) and 26 s (128 k-points) on 16 vCPUs (AMD EPYC).", "Our DFT code, PBEsol+U search for the lowest filling of the orbitals (32 atoms, 8 k-points, spin-polarised, light settings): 2.2 min on 4 vCPUs (Intel Xeon).", "Our DFT code, PBEsol+U relaxation (32 atoms, 48 k-points, spin-polarised, 6 steps): 25 s on 16 vCPUs (AMD EPYC).", "Our DFT code, PBEsol+U single point with band energies, 3 runs (32 atoms, 120 k-points, spin-polarised): from 23 s (bands at 11 k-points) to 47 s (bands at 136 k-points) on 16 vCPUs (AMD EPYC), summing to 98 s.", "Our DFT code, PBEsol+U DFPT permittivity and Born charges with their ground state (32 atoms, 120 k-points, further k-points of its own for the field's response, spin-polarised): 7.3 min on 16 vCPUs (AMD EPYC).", "phonopy, phonon spectrum and thermal properties from given force constants (16 atoms): 6 s on 4 vCPUs (AMD EPYC).", "phonopy, phonon density of states from given force constants (16 atoms): 4 s on 4 vCPUs (AMD EPYC).", "Together these used 64 vCPU-hours."]}}